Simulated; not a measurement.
{"formula": "Hf3AuC2", "space_group": "P6_3/mmc", "property": "relaxed structure and formation energy", "method": {"name": "r²SCAN", "program": "our DFT code", "known_error": "On alloys and other crystals with few anions or none in our tests, it missed measured formation enthalpies by 0.05 eV per atom and volumes by 1.5% on average. Its competing phases and elements may have used any of our builds. Put on one zero, their energies agreed within 0.13 meV per atom in nine of ten, but about one magnetic run in fifty ended in another state."}, "notes": ["A learned potential took the relaxation's first steps, and DFT finished it. No distortion of lower symmetry was looked for, except any that an order of spins or orbitals brings, so the crystal may be unstable against one.", "The values with spin–orbit coupling rest on a further run, with no atom moved. All the others leave it out. In our tests on six compounds, our DFT code and VASP differed by 0.01 eV per atom on average in the coupling's effect on the formation energy.", "The hull is built from a list of measured and predicted phases of these elements, in the same method. Most of those were relaxed by a learned potential and then loosely by DFT, which in a few left the potential's cell as it was.", "In our tests the cohesive energies of 22 transition metals missed by 0.4 eV per atom on average, and a compound carries its elements' errors in proportion.", "The states at the Fermi level are averaged over about 0.1 eV.", "A label such as Hf1 counts that element's sites, in the structure's order.", "The formation energy is relative to hcp Hf, fcc Au and graphite.", "Our list of phases has no other structure of this formula, so none was compared."], "values": {"formation_energy_eV_per_atom": -0.909, "energy_above_hull_meV_per_atom": 16, "cohesive_energy_eV_per_atom": 7.2, "band_gap_eV": 0.0, "states_at_fermi_level_per_eV_per_atom": 0.6, "unenhanced_sommerfeld_coefficient_mJ_per_K2_per_mol_of_atoms": 1.41, "density_g_per_cm3": 13.87, "volume_Å3_per_atom": 15.1, "magnetic_order": "none", "formation_energy_with_spin_orbit_eV_per_atom": -0.919, "band_gap_with_spin_orbit_eV": 0.0, "states_at_fermi_level_with_spin_orbit_per_eV_per_atom": 0.53, "dimensions_of_bonding": 3, "is_polar": false, "nearest_neighbours_Å": {"Hf–C": 2.25, "Hf–Au": 2.93}, "neighbours": {"Hf1": "6 C at 2.35 Å and 12 Hf (6 at 3.21 and 6 at 3.29 Å) [HfC₆ octahedron]", "Hf2": "3 C at 2.25 Å, 3 Au at 2.93 Å and 9 Hf (3 at 3.21 and 6 at 3.29 Å)", "Au": "6 Hf at 2.93 Å and 6 Au at 3.29 Å [anticuboctahedron]", "C": "6 Hf (3 at 2.25 and 3 at 2.35 Å) [CHf₆ octahedron]"}, "lowest_mixture_of_other_formulas": [{"formula": "Hf7AuC5", "space_group": "Cmcm", "share_of_atoms": 0.722, "formation_energy_eV_per_atom": -0.975, "structure_is_by_analogy": true}, {"formula": "HfAu2", "space_group": "I4/mmm", "share_of_atoms": 0.167, "formation_energy_eV_per_atom": -0.596, "structure_is_from": "the Materials Project"}, {"formula": "HfC", "space_group": "Fm-3m", "share_of_atoms": 0.111, "formation_energy_eV_per_atom": -1.086, "structure_is_from": "the Materials Project"}], "energy_above_that_mixture_meV_per_atom": 16}, "structure": {"cell": {"a": 3.291, "c": 19.315}, "sites": [["Hf", "2a", 0, 0, 0], ["Hf", "4f", "1/3", "2/3", 0.1342], ["Au", "2b", 0, 0, 0.25], ["C", "4f", "1/3", "2/3", 0.5715]], "relaxed_in": "r²SCAN", "before_relaxation": {"source": "a calculated one, made by putting other elements into a structure from the Materials Project or the Crystallography Open Database and relaxing it with the learned potential PET-OMat", "space_group": "P6_3/mmc", "cell": {"a": 3.305, "c": 19.253}, "sites": [["Hf", "2a", 0, 0, 0], ["Hf", "4f", "1/3", "2/3", 0.1336], ["Au", "2b", 0, 0, 0.25], ["C", "4f", "1/3", "2/3", 0.5719]]}}, "notes_on_the_results": {"notes": ["Through its 6 C, Hf1 shares edges with 12 Hf, and corners with 6 Hf (Hf–C–Hf 177°). Through its 3 C, Hf2 shares edges with 3 Hf, and corners with 9 Hf (Hf–C–Hf 94 to 177°). That count leaves out Au.", "No lower state came from starting with parallel spins."]}, "run_times": {"relaxation_and_ground_state": ["The learned potential PET-MAD, first guess at the structure, which DFT may not use (12 atoms): 11 s on 4 vCPUs (AMD EPYC).", "Our DFT code, r²SCAN single point, 4 runs (12 atoms): from 14 s (242 k-points, light settings) to 22 s (98 k-points, spin-polarised) on 4 vCPUs, summing to 69 s.", "Our DFT code, r²SCAN single point (12 atoms, 675 k-points): 3 s on one H100 GPU.", "Our DFT code, r²SCAN relaxation, 2 runs (12 atoms, 5 steps): 38 s (242 k-points) and 49 s (675 k-points) on 4 vCPUs (Intel Xeon).", "Our DFT code, r²SCAN single point with band energies (12 atoms, 288 k-points, bands at 138 k-points): 48 s on 4 vCPUs (Intel Xeon 6975P-C).", "Our DFT code, r²SCAN single point with density of states (12 atoms, 162 k-points, 1,296-point k-mesh for the density of states): 22 s on 4 vCPUs (Intel Xeon).", "Our DFT code, r²SCAN+SOC single point with density of states (12 atoms, 162 k-points, 1,296-point k-mesh for the density of states): 82 s on 4 vCPUs (Intel Xeon).", "Together these used 21 vCPU-minutes and 3 s of an H100."]}}